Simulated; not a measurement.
{"formula": "Ca3Rh2As3", "space_group": "Cmcm", "property": "electric field gradients and quadrupole couplings", "method": {"name": "r²SCAN", "program": "dft", "known_error": "In our tests on 74 crystals, 83 quadrupole couplings of various elements lay typically 10% from the measured ones, and within 25% four times in five, though small ones can be far off."}, "notes": ["The gradients are for atoms at rest. Vzz is the tensor's principal value of largest size. A coupling is the size of eQVzz/h, for the isotope's tabulated quadrupole moment Q (Stone, IAEA, INDC(NDS)-0833, 2021). A site's number counts its element's sites in the structure's order."], "caution": "Some of these results are doubtful; see the notes after them.", "structure": {"cell": {"a": 4.298, "b": 10.694, "c": 14.224}, "sites": [["Ca", "4c", 0, 0.138, 0.25], ["Ca", "8f", 0, 0.4168, 0.1108], ["Rh", "8f", 0, 0.2944, 0.5952], ["As", "4c", 0, 0.8334, 0.25], ["As", "8f", 0, 0.1276, 0.0371]], "relaxed_in": "r²SCAN", "starting_structure": "a calculated one from the Alexandria database"}, "values": {"sites": {"Ca1": {"Vzz_1e21_V_per_m2": 2.01, "asymmetry": 0.66, "isotope": "43Ca", "quadrupole_coupling_size_MHz": 1.99, "highest_NQR_line_MHz": 0.406}, "Ca2": {"Vzz_1e21_V_per_m2": -0.88, "asymmetry": 0.42, "isotope": "43Ca", "quadrupole_coupling_size_MHz": 0.866, "highest_NQR_line_MHz": 0.182}, "Rh": {"Vzz_1e21_V_per_m2": 6.32, "asymmetry": 0.02}, "As1": {"Vzz_1e21_V_per_m2": -6.65, "asymmetry": 0.9, "Vzz_axis": "along a", "isotope": "75As", "quadrupole_coupling_size_MHz": 50.0, "highest_NQR_line_MHz": 28.2}, "As2": {"Vzz_1e21_V_per_m2": 15.4, "asymmetry": 0.42, "Vzz_axis": "along b", "isotope": "75As", "quadrupole_coupling_size_MHz": 116, "highest_NQR_line_MHz": 59.5}}}, "ground_state": {"method": "r²SCAN", "program": "dft", "energy_above_hull_meV_per_atom": 75, "magnetic_order": "none"}, "notes_on_the_results": {"notes": ["By Löwdin's projections, As1's p orbital along the axis of Vzz holds 1.41 electrons, and the two across it 1.31 each on average; As2's p orbital along the axis of Vzz holds 1.08 electrons, and the two across it 1.29 each on average. These counts move charge from anions to cations, so they compare only between sites with like neighbours, and to about 0.03 electron. In our tests such counts followed large changes of a gradient, but not always those of about 10%.", "At Ca1, Ca2 and Rh, a coarser mesh of k-points may change the gradient by up to a quarter, or by 0.04 × 10²¹ V/m² where it is small.", "Where the asymmetry is near 1, Vzz's sign and axis say little.", "The remaining notes are on the crystal's structure and ground state.", "Started from a learned potential's guess instead, DFT relaxes the crystal into another form, with space group Cmcm and 20.59 Å³ per atom, which is 10 meV per atom lower, and which the energy above the hull doesn't count."]}, "run_times": {"this_property": ["r²SCAN single point with electric field gradients, 2 runs (16 atoms): 17 s (288 k-points) and 30 s (648 k-points) on 16 vCPUs (Intel Xeon).", "r²SCAN single point (16 atoms, 288 k-points): 11 s on 16 vCPUs (AMD EPYC).", "Together these used 15 vCPU-minutes."]}}